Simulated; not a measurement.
{"reaction": "RhCp(CO)(NMe3) → RhCp(CO) + NMe3", "what": "Loss of NMe3 from carbonyl(cyclopentadienyl)(trimethylamine)rhodium as a neutral molecule, in the gas", "ligands": {"Cp": "cyclopentadienyl", "CO": "carbonyl", "NMe3": "trimethylamine"}, "about": "Each species is calculated as one uncharged molecule in vacuum, in its lowest form found, whatever its form in a real solid, liquid or vapour. Molecules are chosen to fill series, and some have never been made.", "series": ["Loss of NMe3 from MCp(CO)(NMe3) as a neutral molecule, in the gas", "Loss of L from RhCp(CO)L as a neutral molecule, in the gas"], "method": {"program": "The DFT code, in Gaussian basis sets, with all electrons and scalar relativity (X2C).", "structures": "Shapes, conformers and spins were searched with the learned potential OrbMol-v2. The lowest few of each spin were then relaxed in PBE0-D3(BJ), which also gave the harmonic vibrations. That used x2c-TZVPPall on C and H, and the energies' basis on other atoms.", "energies": "Single points on those structures, each with a search for lower electronic states, in x2c-TZVPPall (quadruple zeta from K on) with added diffuse functions, and with no counterpoise correction. Open shells are unrestricted, and so is a singlet where that lowers it. Each species has the spin that is lowest in ωB97M-V, which is the main method. ωB97M(2) is a double hybrid. Its second-order term can fail badly for a partly filled d shell, above all in the first row.", "CCSD(T)": "On restricted Hartree–Fock orbitals, in x2c-TZVPPall, plus MP2's change on going to x2c-QZVPPall with added diffuse functions. Hf to Hg instead have cc-pwCVTZ-PP and cc-pwCVQZ-PP, with core potentials. The valence is correlated, with any shells just under it, and the rest is frozen. It isn't extrapolated to a complete basis.", "thermal_terms": "An ideal gas at 1 bar, of rigid rotors with PBE0-D3(BJ)'s unscaled harmonic vibrations. The entropy of modes under about 100 cm⁻¹ is damped by Grimme's formula. Only one conformer counts, so entropies and free energies of floppy molecules are rough. All the methods share these terms, and the spin–orbit shift.", "charges_and_bond_orders": "Intrinsic charges and spin populations come from the DFT code's own form of intrinsic atomic orbitals, and bond orders are Wiberg–Mayer indices in similar orbitals.", "spin_orbit_coupling": "Its shift is that of self-consistent two-component PBE0, in a triple-zeta basis with spin–orbit core potentials on heavy atoms. A light degenerate radical has its first-order lowering instead, and a free F, Cl or Br atom has its hydride's shift plus that lowering (an atom's from the DFT code's built-in PBE atom)."}, "check_against_measurements": "This reaction counts as unchecked, as the check had too few cases like it. On 25 measured binding enthalpies of neutral ligands (mostly CO on transition metals, and amines and ethers on group 13), ωB97M-V is off by a mean of 13 kJ/mol (12%), and misses the marks that were set beforehand.", "check_of_the_search": "Of 139 random reactions that were searched again, with 2.5 times the effort and other random starts, 0 of 263 species and 2 of 32 saddles came out over 4 kJ/mol lower. The largest fall in a barrier was 41 kJ/mol (13%). The reaction enthalpies moved by a mean of 0.1 kJ/mol (0.04%). That leaves out 1 whose repeat hadn't ended.", "doubts": ["Some of these results are doubtful; see the notes after them."], "products_less_reactants": {"enthalpy_at_298_K_kJ_per_mol": {"ωB97M-V": 140.3, "PBE0-D3(BJ)": 136.5, "r²SCAN-D4": 142.9, "ωB97M(2)": 159.2, "CCSD(T)": 157.7}, "agreement": "The 5 values agree on its sign. They span 23 kJ/mol, or 16% of ωB97M-V's.", "its_parts_kJ_per_mol": {"ωB97M-V electronic energy": 151.5, "spin–orbit shift": -0.7, "PBE0-D3(BJ) zero-point energy": -11.7, "heating to 298 K": 1.2}, "PBE0-D3(BJ)_entropy_at_298_K_J_per_mol_K": 180, "ωB97M-V_Gibbs_energy_at_1_bar_kJ_per_mol": {"298 K": 87, "500 K": 49, "700 K": 12}, "D3(BJ)_dispersion's_part_of_PBE0's_value_kJ_per_mol": 24.3}, "the_broken_bond_in_PBE0-D3(BJ)": {"ligand": "NMe3", "distances_Å": {"Rh–N": 2.171}, "bond_order": 0.33, "relaxed_force_constant_N_per_m": 130, "ligand's_intrinsic_charge_e": 0.22, "ligand's_Bader_charge_e": 0.16, "electronic_energy_to_part_the_unrelaxed_fragments_kJ_per_mol": 155, "their_relaxation_afterwards_kJ_per_mol": {"the rest": -2, "the ligand": -5}}, "ceilings_on_the_rate": {"method": "A rough ceiling, as no path was searched: the equilibrium constant, times the rate at which the two products would rejoin if every collision of hard spheres 5 Å across did so, and at most kT/h. A barrier to rejoining, a change of spin or the need to line up makes the real rate lower, perhaps by powers of ten. It's the forward rate alone, in the high-pressure limit, so a small molecule at a reactor's pressure can be far slower, and a surface far faster. The rates aren't checked against measurements, and an error of 10 kJ/mol changes one 8-fold at 300 °C. The methods share their entropies, whose error can be tenfold too, and isn't in the spread.", "200 °C": {"log10_of_the_rate_per_s": {"ωB97M-V": 3.8, "PBE0-D3(BJ)": 4.2, "r²SCAN-D4": 3.5, "ωB97M(2)": 1.7, "CCSD(T)": 1.9}, "spread_across_methods_in_powers_of_ten": 2.5, "in_ωB97M-V": {"set_by": "the products' parting", "ΔH_kJ_per_mol": 138, "log10_of_the_prefactor_of_exp(−ΔH/RT)_per_s": 19.1}}, "300 °C": {"log10_of_the_rate_per_s": {"ωB97M-V": 6.5, "PBE0-D3(BJ)": 6.8, "r²SCAN-D4": 6.2, "ωB97M(2)": 4.7, "CCSD(T)": 4.9}, "spread_across_methods_in_powers_of_ten": 2.1, "in_ωB97M-V": {"set_by": "the products' parting", "ΔH_kJ_per_mol": 137, "log10_of_the_prefactor_of_exp(−ΔH/RT)_per_s": 19.0}}, "400 °C": {"log10_of_the_rate_per_s": {"ωB97M-V": 8.3, "PBE0-D3(BJ)": 8.6, "r²SCAN-D4": 8.1, "ωB97M(2)": 6.9, "CCSD(T)": 7.0}, "spread_across_methods_in_powers_of_ten": 1.8, "in_ωB97M-V": {"set_by": "the products' parting", "ΔH_kJ_per_mol": 136, "log10_of_the_prefactor_of_exp(−ΔH/RT)_per_s": 18.9}}}, "species": [{"species": "RhCp(CO)(NMe3)", "name": "carbonyl(cyclopentadienyl)(trimethylamine)rhodium", "formula": "C9H14NORh", "spin": "singlet", "spins_tried": ["singlet", "triplet"], "starts_relaxed": {"by the learned potential": 38, "by DFT, until clearly higher": 3}, "in_PBE0-D3(BJ)": {"bonds_to_the_centre": [{"ligand": "Cp", "count": 1, "binds": "by 5 of its 5 possible donor atoms", "distances_Å": {"Rh–C": [2.162, 2.285, 2.285, 2.318, 2.318]}, "sum_of_those_bonds'_orders": 1.09, "ligand's_intrinsic_charge_e": -0.48}, {"ligand": "CO", "count": 1, "distances_Å": {"Rh–C": 1.804}, "bond_order": 1.25, "relaxed_force_constant_N_per_m": 380, "ligand's_intrinsic_charge_e": -0.21}, {"ligand": "NMe3", "count": 1, "distances_Å": {"Rh–N": 2.171}, "bond_order": 0.33, "relaxed_force_constant_N_per_m": 130, "ligand's_intrinsic_charge_e": 0.22}], "angles_degrees": {"C–Rh–Cp": [136], "C–Rh–N": [91], "Cp–Rh–N": [133]}, "centre's_charge_e": {"intrinsic": 0.46, "Bader": 0.43}, "dipole_moment_D": 4.24, "highest_filled_level_eV": -4.75, "orbital_gap_eV": 4.27, "zero_point_energy_kJ_per_mol": 567.4, "entropy_at_298_K_J_per_mol_K": 472, "strongest_harmonic_infrared_bands_[cm⁻¹,km/mol]": [[785, 81], [1496, 42], [2028, 947], [2999, 105], [3010, 134]], "atoms_Å": "Rh 0.000 0.000 0.000; C 0.299 2.152 0.708; C -1.015 1.643 0.973; C -0.917 0.639 1.993; C 0.444 0.431 2.234; C 1.197 1.368 1.438; H 0.546 2.956 0.034; H -1.934 2.048 0.580; H -1.740 0.112 2.448; H 0.863 -0.280 2.929; H 2.272 1.472 1.441; C -1.065 -0.347 -1.414; O -1.735 -0.583 -2.326; C 1.921 -1.327 -1.919; N 1.358 -1.588 -0.589; C 2.464 -1.670 0.371; C 0.670 -2.885 -0.610; H 1.122 -1.297 -2.656; H 2.424 -0.363 -1.914; H 2.636 -2.115 -2.192; H 2.997 -0.722 0.392; H 2.069 -1.879 1.363; H 3.159 -2.470 0.083; H 0.241 -3.080 0.371; H -0.134 -2.862 -1.342; H 1.375 -3.686 -0.870"}}, {"species": "RhCp(CO)", "name": "carbonyl(cyclopentadienyl)rhodium", "formula": "C6H5ORh", "spin": "singlet", "spins_tried": ["singlet", "triplet"], "electronic_energies_of_other_low_spins_over_this_one_kJ_per_mol": {"triplet": {"ωB97M-V": 8.7, "PBE0-D3(BJ)": 3.5, "r²SCAN-D4": 1.0, "ωB97M(2)": 16.2}}, "starts_relaxed": {"by the learned potential": 82, "by DFT, until clearly higher": 2}, "in_PBE0-D3(BJ)": {"bonds_to_the_centre": [{"ligand": "Cp", "count": 1, "binds": "by 5 of its 5 possible donor atoms", "distances_Å": {"Rh–C": [2.115, 2.259, 2.259, 2.307, 2.308]}, "sum_of_those_bonds'_orders": 1.35, "ligand's_intrinsic_charge_e": -0.33}, {"ligand": "CO", "count": 1, "distances_Å": {"Rh–C": 1.829}, "bond_order": 1.17, "relaxed_force_constant_N_per_m": 320, "ligand's_intrinsic_charge_e": -0.15}], "angles_degrees": {"C–Rh–Cp": [137]}, "centre's_charge_e": {"intrinsic": 0.49, "Bader": 0.39}, "dipole_moment_D": 2.36, "highest_filled_level_eV": -5.4, "orbital_gap_eV": 2.83, "zero_point_energy_kJ_per_mol": 239.7, "entropy_at_298_K_J_per_mol_K": 364, "strongest_harmonic_infrared_bands_[cm⁻¹,km/mol]": [[565, 19], [788, 72], [1030, 21], [1388, 12], [2065, 1076]], "atoms_Å": "Rh 0.000 0.000 0.000; C 1.709 1.435 -0.586; C 0.484 2.105 -0.661; C -0.117 2.011 0.646; C 0.835 1.415 1.550; C 1.925 1.011 0.772; H 2.392 1.267 -1.405; H 0.049 2.567 -1.531; H -1.059 2.452 0.933; H 0.705 1.276 2.610; H 2.794 0.477 1.127; C -1.739 -0.560 0.103; O -2.834 -0.896 0.172"}}, {"species": "NMe3", "name": "trimethylamine", "formula": "C3H9N", "smiles": "CN(C)C", "spin": "singlet"}], "notes_on_the_results": {"doubts": ["The DFT code warned of RhCp(CO) in r²SCAN-D4 (changed spin), so that method's value is less sure.", "In ωB97M-V the triplet of RhCp(CO) is only 9 kJ/mol higher, which is too little to be sure of its spin."]}, "run_times": ["search over shapes, conformers and spins, with the learned potential OrbMol-v2, 3 runs (13 to 26 atoms): 18 to 275 s each on 4 vCPUs (AMD EPYC).", "PBE0-D3(BJ) relaxations and vibrations, in the DFT code (26 atoms): 419 s on 16 vCPUs (AMD EPYC).", "single points in four functionals, with PBE0's charges and bond orders, in the DFT code (26 atoms): 331 s on 16 vCPUs (AMD EPYC).", "PBE0-D3(BJ) relaxations and vibrations, in the DFT code (13 atoms): 498 s on 8 vCPUs (AMD EPYC).", "single points in four functionals, with PBE0's charges and bond orders, in the DFT code, 2 runs (13 atoms): 153 to 234 s each on 8 vCPUs (AMD EPYC).", "PBE0-D3(BJ) relaxations and vibrations, in the DFT code (13 atoms): 19 s on 4 vCPUs (AMD EPYC).", "single points in four functionals, with PBE0's charges and bond orders, in the DFT code (13 atoms): 40 s on 4 vCPUs (AMD EPYC).", "PBE0 single points without and with spin–orbit coupling, in the DFT code (26 atoms): 35 s on 8 vCPUs (AMD EPYC).", "CCSD(T) in a triple-zeta basis, and MP2 in a quadruple-zeta one, in the DFT code (26 atoms): 53 s on one H200.", "PBE0 single points without and with spin–orbit coupling, in the DFT code, 2 runs (13 atoms): 5 to 126 s each on 4 vCPUs (AMD EPYC).", "CCSD(T) in a triple-zeta basis, and MP2 in a quadruple-zeta one, in the DFT code (13 atoms): 193 s on 16 vCPUs (AMD EPYC).", "CCSD(T) in a triple-zeta basis, and MP2 in a quadruple-zeta one, in the DFT code (13 atoms): 22 s on 8 vCPUs (AMD EPYC).", "PBE0-D3(BJ) single points of the two unrelaxed fragments, in the DFT code (13 atoms): 27 s on 8 vCPUs (AMD EPYC)."]}